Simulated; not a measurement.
{"formula": "Mn2PS6", "space_group": "P-31m", "property": "band gap and magnetic moments under pressure", "method": {"name": "r²SCAN+rVV10, from cells of slightly less and more volume with the shape and atoms relaxed, at 0 K", "program": "dft", "known_error": "In our tests of r²SCAN on nine mostly stiff crystals without moments, the gap's dE/d ln V was on average 1.0 eV from the measured one and its dE/dP 7 meV per GPa, though a soft crystal's error per GPa can be many times that, and those tests say nothing of a magnet's slopes."}, "notes": ["Its molecules, chains or layers are only weakly bound to one another, so the modulus, and any slope per GPa, is rough.", "The remaining notes are on the crystal's structure and ground state.", "Without a U, the gap in r²SCAN+rVV10 of a compound with moments on an open d shell can be several times too narrow.", "r²SCAN+rVV10 can choose the wrong magnetic order, or give one to a crystal that really has none."], "caution": "Some of these results are doubtful; see the notes after them.", "values": {"gap_slope_with_pressure_meV_per_GPa": 11.0, "gap_slope_with_log_volume_eV": -0.32, "least_direct_gap_slope_with_log_volume_eV": -0.36, "log_moment_slope_with_log_volume": 0.28, "hydrostatic_bulk_modulus_GPa": 29.2}, "structure": {"cell": {"a": 5.755, "c": 5.648}, "sites": [["Mn", "2c", "1/3", "2/3", 0], ["P", "1a", 0, 0, 0], ["S", "6k", 0.3266, 0, 0.2267]], "relaxed_in": "r²SCAN+rVV10", "starting_structure": "a calculated one from the Alexandria database"}, "ground_state": {"method": "r²SCAN+rVV10", "program": "dft", "energy_above_hull_meV_per_atom": 34, "band_gap_eV": 0.33, "magnetic_order": "antiferromagnetic"}, "notes_on_the_results": {"notes": ["With 1% less and more volume (steps of 0.01 in ln V), and the shape and atoms relaxed, in the same magnetic order, the pressure changes by +0.31 and −0.27 GPa, which is a bulk modulus of 29.2 GPa. Each 1% of volume changes a by 0.08% and c by 0.83%.", "The r²SCAN+rVV10 gap changes by +3 meV when squeezed and by −3 meV when stretched, so dE/d ln V is −0.32 eV and dE/dP is 11.0 meV per GPa.", "The least direct gap changes by +4 meV when squeezed and by −3 meV when stretched, so its dE/d ln V is −0.36 eV and its dE/dP is 12.4 meV per GPa.", "The integral of the spin density's size, which is 0.75 μB per atom, changes by −0.29% when squeezed and by +0.27% when stretched, so d ln m/d ln V is 0.28.", "A slope of under 1 eV in the volume is within the method's error, so even its sign is unsure."]}, "run_times": {"this_property": ["r²SCAN+rVV10 relaxation in a fixed cell, 5 runs (18 atoms, 150 k-points, spin-polarised): from 10 s (1 step) to 20 s (3 steps) on 16 vCPUs (AMD EPYC), summing to 65 s.", "r²SCAN+rVV10 single point with band energies, 3 runs (18 atoms, 150 k-points, bands at 34 k-points, spin-polarised): 9 to 13 s each on 16 vCPUs (AMD EPYC), summing to 33 s.", "Together these used 26 vCPU-minutes."]}}